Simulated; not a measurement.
{"subject": "4H-SiC with Bi on 2.78% of the C sites (1.3×10²¹ cm⁻³)", "series": ["Dopants on 2.78% of the C sites of 4H-SiC (1.3×10²¹ cm⁻³)", "Bi on C in 4H-SiC"], "host": {"name": "4H-SiC", "space_group": "P6_3mc", "conventional_vectors_ang": {"a": [1.539, -2.665, 0.0], "b": [-3.078, 0.0, 0.0], "c": [0.0, 0.0, -10.077]}, "about": "Its lattice was relaxed beforehand in our DFT code, with r²SCAN.", "conduction_edge_at": "M", "valence_edge_at": "Γ"}, "cell": {"about": "One neutral dopant in a periodic cell with the undoped lattice, so the dopants form an ordered array, all of them substitutional, with no pairs, clusters or compensating defects. It doesn't show whether so much can be dissolved, or how much of it would be active in a real sample. In particular, one neutral dopant can't form a negative DX centre by taking another's electron.", "formula": "Si36C35Bi", "nearest_dopants_apart_ang": 9.2, "vectors_ang": [[9.233, 0.0, 0.0], [-4.617, 7.996, 0.0], [0.0, 0.0, 10.077]]}, "structure": {"method": "r²SCAN in VASP 6.6.1 (our patched build), on a k-mesh of 3×3×3, through Γ, with our own optimiser. PBEsol first relaxed 12 starts with no symmetry in a cell of 72 atoms: the dopant on each of the 2 distinct sites, and on the best one or two, with its neighbours moved out or in, with a bond broken in either of two ways, and shaken. r²SCAN then relaxed the lowest few there, each with the symmetry that it nearly had, and the best once more with no symmetry and a bond stretched. A form with less symmetry is taken only if it's lower by about 0.03 eV. In r²SCAN, a dopant whose valence differs from the replaced atom's began with a moment, and unless one is given lost it, or was lower without it. A hybrid's own relaxation, which wasn't run, might trap a carrier that this leaves free.", "site": "C 2b, beside 4 Si (hexagonal)", "point_group": "3m", "keeps_the_site's_symmetry": true, "dopant's_move_ang": 0.01, "bonds_ang": ["Si 2.337", "Si 2.337", "Si 2.337", "Si 2.349"], "the_replaced_atom's_bonds_ang": ["Si 1.883", "Si 1.883", "Si 1.883", "Si 1.895"], "atoms_near_the_dopant_ang": ["Bi 0.000 0.000 0.000", "Si 1.904 1.099 0.792", "Si -1.904 1.099 0.792", "Si 0.000 -2.198 0.792", "Si 0.000 0.000 -2.349", "C -1.564 2.724 -0.015", "C 1.577 -2.717 -0.015", "C 3.141 -0.007 -0.015", "C 1.564 2.724 -0.015", "C -3.141 -0.007 -0.015", "C -1.577 -2.717 -0.015", "C 1.583 0.914 2.605", "C -1.583 0.914 2.605", "C 0.000 -1.827 2.605", "C 1.588 0.917 -2.631", "C -1.588 0.917 -2.631", "C 0.000 -1.833 -2.631", "Si 0.000 3.561 0.623", "Si 3.084 -1.781 0.623", "Si -3.084 -1.781 0.623", "Si 1.552 -0.896 3.144", "Si 0.000 1.792 3.144", "Si -1.552 -0.896 3.144", "Si -1.546 2.667 -1.912", "Si 1.537 -2.672 -1.912", "Si 3.083 0.005 -1.912", "Si 1.546 2.667 -1.912", "Si -1.537 -2.672 -1.912", "Si -3.083 0.005 -1.912"], "other_forms": [{"energy_over_it_eV": 0.07, "site": "C 2a, beside 4 Si (quasi-cubic)", "point_group": "3m", "keeps_the_site's_symmetry": true, "dopant's_move_ang": 0.07, "bonds_ang": ["Si 2.340", "Si 2.340", "Si 2.340", "Si 2.349"]}], "notes": ["Another site or form lies close, and the other methods might prefer it."]}, "lattice_strain": {"method": "r²SCAN in VASP 6.6.1 (our patched build): the doped cell's stress, less the undoped cell's and corrected for the plane waves' cutoff and the forces left on its atoms, over the host's stiffness. This is the strain that would free the cell, to first order, averaged over the dopant's orientations. It includes the free carriers' own effect. The bands below are at the undoped lattice, and the gap's further change is the undoped host's under this strain, in r²SCAN.", "known_error": "Against measured lattices, for 17 dopants in Si, Ge, diamond, GaAs, GaSb and two oxides, the median error in the strain over the dopants' density was 0.25 Å³, or 9%, with every sign right, which passed our check. In those oxides, Nb's in SrTiO₃ was 1% too large, and Sn's in In₂O₃ 37% too small. It has no layered host.", "mean_linear_strain_percent": 1.139, "by_axis_percent": {"across c": 1.115, "along c": 1.185}, "linear_strain_over_the_dopants'_density_ang3": 8.47, "gap's_further_change_eV": -0.02}, "bands": {"method": "Each method is a self-consistent run in VASP 6.6.1 (our patched build) on the structure above, with a Gaussian smearing of 0.08 eV and no spin–orbit coupling. Our own script unfolds its orbitals by projecting them on the host's Bloch states. A doped cell's band edge is where most of the weight of the host's edge state has gone, so the dopant's own states may lie in the gap beyond it. Where the dopant splits degenerate states, an edge or valley is the mean of those that fold onto one k-point of the cell. Changes are from the same cell with no dopant, and an edge's own shift is against the mean potential at the cores of the host's atoms beyond the dopant's neighbours. A share on an atom is that of the weight within all the atoms' spheres. Carriers count as free where over half of their orbital (or 35%, if that gives a whole number of them) lies on the host's few states nearest the edge, or nearly all on its nearest dozen, and the edge itself holds some. Two filled orbitals that share one such state evenly count as one. The plane waves reach 430 eV, with the PAW files Bi_d_GW, C_GW and Si_GW. The undoped host's Fermi surface for that many carriers comes from fine k-meshes of its primitive cell, in the same method, at 0 K, and gives the rigid bands' values. The unfolded band's shift and slope at 4 pairs of k-points then give the values with the dopant, and those with the same carriers in a uniform background in its place. Those points lie away from the array's Bragg planes, on HSE06's surface for the nearest of 0.5, 1, 2 or 3 carriers in the cell. An ordered array also slows an orbital just by mixing in the host's states that it folds nearby, as a random alloy wouldn't. So the slope is divided by that which the same mixture of up to 14 of the nearest would have in the rigid bands. The Fermi level and the edges keep the array's repulsion between those states, except among nearly level ones, whose mean is taken. The optical mass is ne²/ε₀ωp², with ωp unscreened, so a measured plasma edge lies lower by about √ε∞. It has no enhancement by phonons. None of these functionals has the carriers' dynamical screening, which narrows a real doped crystal's gap, and only the hybrid has part of their exchange. Levels are from the doped cell's valence edge, and their ranges are over the k-points that were run. The dopant's own are the states with over a quarter of their weight on it, within the energies that were looked at. For these levels, an edge that isn't well defined is taken as the undoped cell's, aligned by the potential at the cores, or, in a cell with no free carriers or partly filled band, as its lowest empty level, if that is higher.", "known_error": "The masses missed our check against measured plasma energies: for 10 pairs of host and dopant, HSE06's median error was 32%, and the meta-GGAs' 19 to 34%. In HSE06, Mo in In₂O₃ got no mass, and counts as a miss. P in Ge was within 1%, Sn in In₂O₃ about 10% too light, C in GaAs 45% too heavy, and Nb in SrTiO₃ 65% too light. Two labs' masses for Al in ZnO themselves differ by a factor of 1.8. The rise of the absorption edge, or of the Fermi level over the valence edge, missed our check: for 10 donors in oxides and GaN, HSE06's was always above the measured one, by a median of 0.24 eV, or 82%, and the meta-GGAs' by 0.23 to 0.29 eV. It had the right order in 39 of the 41 pairs of one lab's samples that differ by over 0.05 eV. The gap's narrowing by carriers missed our check: for Si in β-Ga₂O₃ and Zn in GaAs, HSE06 gave only about 12% of that inferred from measurements, and the meta-GGAs about 5%. Which of a dopant's carriers are bound, and its own levels, weren't checked against measurements, and one dopant in a cell can't be a mixture of charge states. Mo on 6.25% of In₂O₃'s In sites has no free electrons here in HSE06, though measured Mo-doped films have 2 to 5×10²⁰ cm⁻³. In our tests on F in ZnO and Al in Si, a cutoff of 620 eV with finer grids moved the meta-GGAs' change of gap, Fermi level and mass by at most 1%. For Al in 54 atoms of Si, a finer k-mesh moved HSE06's by 3%, 1% and under 1%. The array's shape matters. For 147 dopants in two shapes of cell, scaled to one concentration, r²SCAN's change of gap differed by a median of 0.012 eV (28% of it), and for one in ten by over 0.04 eV, or more than its own size. Between two shapes of cell, for 120 donors and acceptors in r²SCAN, the dopant's effect on the Fermi level differed by a median of 0.006 eV (2% of its depth), and for one in ten by over 0.04 eV (9%). Its effect on the mass differed by under 4% of the mass for nine in ten.", "HSE06, a screened hybrid": {"k_mesh": "2×2×2, shifted off Γ", "spin": "It was started with a moment, and the array's moments are all parallel. An edge's level is the two spins' mean.", "outcome": "The run's coarse k-mesh counts 1.00 free electrons for each dopant, but our finer estimate is unreliable here, so they are given no number, Fermi level or mass.", "moment_bohr_magnetons": {"in_the_dopant's_sphere": 0.01, "in_its_neighbours'": 0.04}, "undoped_gap_eV": 3.137, "conduction_edge": {"shift_eV": -0.221, "weight_kept_percent": 88, "on_the_dopant_percent": 4.9, "split_in_the_majority_spin_between": [{"shift_eV": -0.418, "weight_percent": 53}, {"shift_eV": -0.034, "weight_percent": 36}], "minority_spin_over_majority_eV": 0.084}, "valence_edge": {"note": "It isn't well defined, since the dopant spreads its weight over levels that lie well apart.", "split_in_the_majority_spin_between": [{"shift_eV": -0.251, "weight_percent": 69}, {"shift_eV": 0.977, "weight_percent": 24}]}, "impurity_bands_in_the_gap": [{"spin": "majority", "range_at_its_few_k_points_eV": [0.09, 0.98], "on_the_dopant_percent": 28, "on_its_neighbours_percent": 15, "can_hold_electrons": 1}, {"spin": "minority", "range_at_its_few_k_points_eV": [0.11, 0.99], "on_the_dopant_percent": 29, "on_its_neighbours_percent": 15, "can_hold_electrons": 1}, {"spin": "majority", "range_at_its_few_k_points_eV": [0.38, 0.98], "on_the_dopant_percent": 31, "on_its_neighbours_percent": 15, "can_hold_electrons": 1}, {"spin": "minority", "range_at_its_few_k_points_eV": [0.38, 0.99], "on_the_dopant_percent": 31, "on_its_neighbours_percent": 15, "can_hold_electrons": 1}], "dopant's_own_levels": [{"shell": "p", "spin": "majority", "range_at_its_few_k_points_eV": [-0.06, 0.09], "on_the_dopant_percent": 27}, {"shell": "p", "spin": "minority", "range_at_its_few_k_points_eV": [-0.04, 0.11], "on_the_dopant_percent": 28}], "energies_looked_at_eV": [-1.4, 6.4], "notes": ["Its k-mesh is too coarse to give a wide band's mean level or filling, and may part one such band into several entries."]}, "r²SCAN, a meta-GGA": {"k_mesh": "6×6×6, shifted off Γ", "spin": "It was started with a moment, and the array's moments are all parallel. An edge's level is the two spins' mean.", "outcome": "Each dopant gives 1 free electron to the host's conduction band, or 1.3×10²¹ cm⁻³.", "moment_bohr_magnetons": {"in_the_dopant's_sphere": 0.0, "in_its_neighbours'": 0.06}, "undoped_gap_eV": 2.605, "conduction_edge": {"shift_eV": -0.194, "weight_kept_percent": 87, "on_the_dopant_percent": 4.8, "split_in_the_majority_spin_between": [{"shift_eV": -0.372, "weight_percent": 54}, {"shift_eV": -0.014, "weight_percent": 34}], "minority_spin_over_majority_eV": 0.081}, "valence_edge": {"note": "It isn't well defined, since the dopant spreads its weight over levels that lie well apart.", "split_in_the_majority_spin_between": [{"shift_eV": -0.248, "weight_percent": 68}, {"shift_eV": 0.921, "weight_percent": 25}]}, "free_electrons": {"undoped_in_a_uniform_background": {"gap_change_eV": -0.012, "fermi_level_above_the_conduction_edge_eV": 0.379, "optical_mass_in_electron_masses": 0.442, "unscreened_plasma_energy_eV": 2.05}, "undoped_with_rigid_bands": {"fermi_level_above_the_conduction_edge_eV": 0.378, "optical_mass_in_electron_masses": 0.442, "optical_mass_by_axis": {"across c": 0.375, "along c": 0.691}, "unscreened_plasma_energy_eV": 2.05, "states_at_the_fermi_level_per_eV_cm3": 7.7e+21}, "rigid_bands'_change_with_spin_orbit_coupling": {"fermi_level's_depth_eV": 0.0, "optical_mass_percent": 0}}, "impurity_bands_in_the_gap": [{"spin": "majority", "mean_eV": 0.23, "range_eV": [-0.02, 0.92], "filled_percent": 100, "on_the_dopant_percent": 28, "on_its_neighbours_percent": 14, "can_hold_electrons": 1}, {"spin": "minority", "mean_eV": 0.25, "range_eV": [0.01, 0.94], "filled_percent": 100, "on_the_dopant_percent": 28, "on_its_neighbours_percent": 14, "can_hold_electrons": 1}, {"spin": "majority", "mean_eV": 0.63, "range_eV": [0.25, 0.92], "filled_percent": 100, "on_the_dopant_percent": 30, "on_its_neighbours_percent": 15, "can_hold_electrons": 1}, {"spin": "minority", "mean_eV": 0.64, "range_eV": [0.26, 0.94], "filled_percent": 100, "on_the_dopant_percent": 30, "on_its_neighbours_percent": 15, "can_hold_electrons": 1}], "dopant's_own_levels": [{"shell": "p", "lies": "in the gap", "spin": "majority", "mean_eV": 0.28, "range_eV": [-0.35, 0.92], "filled_percent": 100, "on_the_dopant_percent": 29}, {"shell": "p", "lies": "in the gap", "spin": "minority", "mean_eV": 0.29, "range_eV": [-0.33, 0.94], "filled_percent": 100, "on_the_dopant_percent": 30}], "energies_looked_at_eV": [-1.4, 5.9], "notes": ["We couldn't follow the unfolded band at the sampled k-points, where the dopant mixes strongly with it or another band crosses it, so it's given no Fermi level or mass."]}, "TASK, a meta-GGA made for band gaps": {"k_mesh": "6×6×6, shifted off Γ", "spin": "It was started with a moment, and the array's moments are all parallel. An edge's level is the two spins' mean.", "outcome": "Each dopant gives 1 free electron to the host's conduction band, or 1.3×10²¹ cm⁻³.", "moment_bohr_magnetons": {"cell": 0.68, "in_the_dopant's_sphere": 0.01, "in_its_neighbours'": 0.08}, "undoped_gap_eV": 2.955, "conduction_edge": {"shift_eV": -0.238, "weight_kept_percent": 86, "on_the_dopant_percent": 5.0, "split_in_the_majority_spin_between": [{"shift_eV": -0.469, "weight_percent": 55}, {"shift_eV": 0.011, "weight_percent": 31}, {"shift_eV": 1.039, "weight_percent": 7}], "minority_spin_over_majority_eV": 0.112}, "valence_edge": {"note": "It isn't well defined, since the dopant spreads its weight over levels that lie well apart.", "split_in_the_majority_spin_between": [{"shift_eV": -0.256, "weight_percent": 69}, {"shift_eV": 0.993, "weight_percent": 25}]}, "free_electrons": {"undoped_in_a_uniform_background": {"gap_change_eV": -0.035, "fermi_level_above_the_conduction_edge_eV": 0.433, "optical_mass_in_electron_masses": 0.426, "unscreened_plasma_energy_eV": 2.09}, "undoped_with_rigid_bands": {"fermi_level_above_the_conduction_edge_eV": 0.431, "optical_mass_in_electron_masses": 0.427, "optical_mass_by_axis": {"across c": 0.368, "along c": 0.628}, "unscreened_plasma_energy_eV": 2.08, "states_at_the_fermi_level_per_eV_cm3": 7.2e+21}}, "impurity_bands_in_the_gap": [{"spin": "majority", "mean_eV": 0.27, "range_eV": [0.01, 0.99], "filled_percent": 100, "on_the_dopant_percent": 29, "on_its_neighbours_percent": 14, "can_hold_electrons": 1}, {"spin": "minority", "mean_eV": 0.3, "range_eV": [0.04, 1.02], "filled_percent": 100, "on_the_dopant_percent": 29, "on_its_neighbours_percent": 14, "can_hold_electrons": 1}, {"spin": "majority", "mean_eV": 0.69, "range_eV": [0.3, 0.99], "filled_percent": 100, "on_the_dopant_percent": 31, "on_its_neighbours_percent": 14, "can_hold_electrons": 1}, {"spin": "minority", "mean_eV": 0.71, "range_eV": [0.32, 1.02], "filled_percent": 100, "on_the_dopant_percent": 32, "on_its_neighbours_percent": 14, "can_hold_electrons": 1}], "dopant's_own_levels": [{"shell": "p", "lies": "in the gap", "spin": "majority", "mean_eV": 0.31, "range_eV": [-0.39, 0.99], "filled_percent": 100, "on_the_dopant_percent": 30}, {"shell": "p", "lies": "in the gap", "spin": "minority", "mean_eV": 0.33, "range_eV": [-0.37, 1.02], "filled_percent": 100, "on_the_dopant_percent": 31}], "energies_looked_at_eV": [-1.4, 6.2], "notes": ["We couldn't follow the unfolded band at the sampled k-points, where the dopant mixes strongly with it or another band crosses it, so it's given no Fermi level or mass."]}, "LAK, a meta-GGA made for gaps and bonding": {"k_mesh": "6×6×6, shifted off Γ", "spin": "It was started with a moment, and the array's moments are all parallel. An edge's level is the two spins' mean.", "outcome": "The dopant mixes so strongly with the host's conduction band that its electrons are neither clearly free nor clearly bound, so they are given no number, Fermi level or mass.", "moment_bohr_magnetons": {"cell": 0.96, "in_the_dopant's_sphere": 0.0, "in_its_neighbours'": 0.12}, "undoped_gap_eV": 3.008, "conduction_edge": {"note": "It isn't well defined, since the dopant spreads its weight over levels that lie well apart.", "split_in_the_majority_spin_between": [{"shift_eV": -0.615, "weight_percent": 43}, {"shift_eV": -0.066, "weight_percent": 40}, {"shift_eV": 0.9, "weight_percent": 9}]}, "valence_edge": {"note": "It isn't well defined, since the dopant spreads its weight over levels that lie well apart.", "split_in_the_majority_spin_between": [{"shift_eV": -0.25, "weight_percent": 70}, {"shift_eV": 1.004, "weight_percent": 24}]}, "gap_between_the_cell's_filled_and_empty_bands_at_the_k_points_run_eV": -0.08, "impurity_bands_in_the_gap": [{"spin": "majority", "mean_eV": 0.31, "range_eV": [0.05, 1.0], "filled_percent": 100, "on_the_dopant_percent": 29, "on_its_neighbours_percent": 15, "can_hold_electrons": 1}, {"spin": "minority", "mean_eV": 0.34, "range_eV": [0.1, 1.03], "filled_percent": 100, "on_the_dopant_percent": 30, "on_its_neighbours_percent": 15, "can_hold_electrons": 1}, {"spin": "majority", "mean_eV": 0.72, "range_eV": [0.36, 1.0], "filled_percent": 100, "on_the_dopant_percent": 30, "on_its_neighbours_percent": 15, "can_hold_electrons": 1}, {"spin": "minority", "mean_eV": 0.74, "range_eV": [0.37, 1.03], "filled_percent": 100, "on_the_dopant_percent": 32, "on_its_neighbours_percent": 15, "can_hold_electrons": 1}, {"spin": "majority", "mean_eV": 2.65, "range_eV": [2.39, 2.9], "filled_percent": 96, "on_the_dopant_percent": 7, "on_its_neighbours_percent": 20, "can_hold_electrons": 1}], "dopant's_own_levels": [{"shell": "p", "lies": "in the gap", "spin": "majority", "mean_eV": 0.35, "range_eV": [-0.32, 1.0], "filled_percent": 100, "on_the_dopant_percent": 30}, {"shell": "p", "lies": "in the gap", "spin": "minority", "mean_eV": 0.37, "range_eV": [-0.3, 1.03], "filled_percent": 100, "on_the_dopant_percent": 31}], "energies_looked_at_eV": [-1.4, 6.5], "notes": ["The cell's own gap is negative, as its filled and empty bands overlap."]}}, "run_times": ["PBEsol relaxation of a doped cell in VASP, 12 runs (72 atoms): 181 to 422 s each on 8 vCPUs (AMD EPYC).", "r²SCAN relaxation of a doped cell in VASP, 3 runs (72 atoms): 703 to 2,336 s each on 32 vCPUs (AMD EPYC, Intel Xeon).", "r²SCAN stress of the doped cell in VASP (72 atoms): 1,936 s on 32 vCPUs (AMD EPYC).", "r²SCAN stress of the undoped cell in VASP (72 atoms): 927 s on 32 vCPUs (AMD EPYC).", "r²SCAN bands of the doped cell in VASP (72 atoms): 1,470 s on 32 vCPUs (AMD EPYC).", "r²SCAN bands of the undoped cell in VASP (72 atoms): 363 s on 32 vCPUs (AMD EPYC).", "r²SCAN bands of the undoped cell with carriers in a uniform background in VASP (72 atoms): 500 s on 32 vCPUs (AMD EPYC).", "TASK bands of the doped cell in VASP (72 atoms): 1,608 s on 32 vCPUs (AMD EPYC).", "TASK bands of the undoped cell in VASP (72 atoms): 345 s on 32 vCPUs (Intel Xeon).", "TASK bands of the undoped cell with carriers in a uniform background in VASP (72 atoms): 587 s on 32 vCPUs (AMD EPYC).", "LAK bands of the doped cell in VASP (72 atoms): 1,620 s on 32 vCPUs (AMD EPYC).", "LAK bands of the undoped cell in VASP (72 atoms): 442 s on 32 vCPUs (AMD EPYC).", "LAK bands of the undoped cell with carriers in a uniform background in VASP (72 atoms): 535 s on 32 vCPUs (AMD EPYC).", "HSE06 bands of the doped cell in VASP (72 atoms): 7,968 s on 32 vCPUs (Intel Xeon).", "HSE06 bands of the undoped cell in VASP (72 atoms): 2,150 s on 32 vCPUs (AMD EPYC).", "HSE06 bands of the undoped cell with carriers in a uniform background in VASP (72 atoms): 3,187 s on 32 vCPUs (Intel Xeon)."]}